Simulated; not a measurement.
{"formula": "YAg6Al2", "space_group": "P4/mmm", "property": "relaxed structure and formation energy", "method": {"name": "r²SCAN", "program": "dft", "known_error": "On alloys and other crystals with few anions or none in our tests, it missed measured formation enthalpies by 0.05 eV per atom and volumes by 1.5% on average. Its competing phases and elements may have used any of our builds. Put on one zero, their energies agreed within 0.13 meV per atom in nine of ten, but about one magnetic run in fifty ended in another state."}, "notes": ["A learned potential took the relaxation's first steps, and DFT finished it. No distortion of lower symmetry was looked for, except any that an order of spins or orbitals brings, so the crystal may be unstable against one.", "The hull is built from a list of measured and predicted phases of these elements, in the same method. Most of those were relaxed by a learned potential and then loosely by DFT, which in a few left the potential's cell as it was.", "In our tests the cohesive energies of 22 transition metals missed by 0.4 eV per atom on average, and a compound carries its elements' errors in proportion.", "The states at the Fermi level are averaged over about 0.1 eV.", "A label such as Ag1 counts that element's sites, in the structure's order.", "The formation energy is relative to hcp Y (ferromagnetic in r²SCAN, unlike the real metal; the moments lower that metal by about 40 meV per Y atom), fcc Ag and fcc Al.", "Our list of phases has no other structure of this formula, so none was compared."], "values": {"formation_energy_eV_per_atom": -0.168, "energy_above_hull_meV_per_atom": 58, "cohesive_energy_eV_per_atom": 3.34, "band_gap_eV": 0.0, "states_at_fermi_level_per_eV_per_atom": 0.43, "unenhanced_sommerfeld_coefficient_mJ_per_K2_per_mol_of_atoms": 1.01, "density_g_per_cm3": 7.77, "volume_Å3_per_atom": 18.76, "magnetic_order": "none", "list_of_orders": [{"order": "parallel spins", "energy_meV_per_magnetic_atom": -3.5}, {"order": "no moments", "energy_meV_per_magnetic_atom": 0}], "dimensions_of_bonding": 3, "is_polar": false, "nearest_neighbours_Å": {"Al–Al": 2.5, "Ag–Al": 2.59, "Ag–Ag": 2.89, "Y–Al": 3.25}, "neighbours": {"Y": "8 Al at 3.25 Å and 8 Ag at 3.45 Å", "Ag1": "12 Ag (8 at 2.89 and 4 at 3.00 Å) [cuboctahedron]", "Ag2": "12 Ag (8 at 2.89 and 4 at 3.00 Å)", "Ag3": "2 Al at 2.59 Å (110° apart), 8 Ag (4 at 2.89 and 4 at 3.00 Å) and 2 Y at 3.45 Å", "Al": "1 Al at 2.50 Å, 4 Ag at 2.59 Å and 4 Y at 3.25 Å"}, "lowest_mixture_of_other_formulas": [{"formula": "Y2Ag4Al3", "space_group": "C2/m", "share_of_atoms": 0.4, "formation_energy_eV_per_atom": -0.415, "structure_is_from": "our own calculations"}, {"formula": "Ag", "share_of_atoms": 0.311}, {"formula": "YAg8Al4", "space_group": "I4/mmm", "share_of_atoms": 0.289, "formation_energy_eV_per_atom": -0.208, "structure_is_from": "OQMD"}], "energy_above_that_mixture_meV_per_atom": 58}, "structure": {"cell": {"a": 4.247, "c": 9.363}, "sites": [["Y", "1a", 0, 0, 0], ["Ag", "1b", 0, 0, 0.5], ["Ag", "1d", 0.5, 0.5, 0.5], ["Ag", "4i", 0, 0.5, 0.2907], ["Al", "2h", 0.5, 0.5, 0.1333]], "relaxed_in": "r²SCAN", "before_relaxation": {"source": "a calculated one from the Alexandria database", "space_group": "P4/mmm", "cell": {"a": 4.249, "c": 9.604}, "sites": [["Y", "1a", 0, 0, 0], ["Ag", "1b", 0, 0, 0.5], ["Ag", "1d", 0.5, 0.5, 0.5], ["Ag", "4i", 0, 0.5, 0.2877], ["Al", "2h", 0.5, 0.5, 0.1306]]}}, "notes_on_the_results": {"notes": ["This is the lowest state found from six collinear starts. The list's distances and energies, per Y, are from rougher runs with fewer k-points, on the structure to which parallel spins first relaxed. With the two compared states relaxed and with the full k-points, the lowest of them loses its moments."]}, "run_times": {"relaxation_and_ground_state": ["The learned potential PET-MAD, first guess at the structure, which DFT may not use (9 atoms): 13 s on 4 vCPUs (AMD EPYC).", "r²SCAN single point, 12 runs: from 8 s (9 atoms, 200 k-points, light settings) to 41 s (9 atoms, 576 k-points, spin-polarised) on 4 vCPUs (AMD EPYC), summing to 3.8 min.", "r²SCAN single point (18 atoms, 128 k-points, spin-polarised, light settings): 58 s on 16 vCPUs (AMD EPYC).", "r²SCAN relaxation (9 atoms, 256 k-points, 5 steps): 18 s on 4 vCPUs (AMD EPYC).", "r²SCAN relaxation (9 atoms, 576 k-points, 6 steps): 15 s on 16 vCPUs (AMD EPYC).", "r²SCAN single point with band energies (9 atoms, 294 k-points, bands at 144 k-points): 10 s on 16 vCPUs (AMD EPYC).", "Together these used 40 vCPU-minutes."]}}